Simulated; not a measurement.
{"series": "Reductive elimination of H–X from BiH2X, in the gas", "what_changes": "the ligand X", "about": "These values are gathered from the members' own records, and the series may have further members that aren't given here. A pair of members is compared in the methods that have both. The methods disagree on it if two put it in opposite orders, each by more than any stated margin, and it's otherwise too close to tell if one is within that margin. Signs are counted likewise. A percentage is null where the mean size is within the margin. Agreement between methods doesn't show that they're right.", "quantities": [{"quantity": "the reaction's enthalpy at 298 K, in kJ/mol", "methods_and_checks": ["Single points, in Gaussian bases, on PBE0-D3(BJ) structures, with shared vibrational and spin–orbit terms. CCSD(T) is in a triple-zeta basis, with MP2's correction to quadruple zeta. A member may never have been made. The check that follows covers only the members that are marked as within it. On 16 measured enthalpies of reductive elimination (of H2, CH4, SiH4 or a halogen, mostly from groups 13 and 14), ωB97M-V is off by a mean of 11 kJ/mol (3.7%), and passes the marks that were set beforehand."], "members": [{"member": "BiH3 (X = H)", "note": "BiH has a degenerate ground state, whose spin–orbit lowering (about 30 kJ/mol to first order) is treated only roughly, and may be missed in part or wholly. Every method shares that error.", "ωB97M-V": 17.0, "PBE0-D3(BJ)": 23.9, "r²SCAN-D4": 13.6, "ωB97M(2)": 17.3, "CCSD(T)": 14.2}, {"member": "BiH2Me (X = Me)", "note": "BiH has a degenerate ground state, whose spin–orbit lowering (about 30 kJ/mol to first order) is treated only roughly, and may be missed in part or wholly. Every method shares that error.", "ωB97M-V": -30.4, "PBE0-D3(BJ)": -23.9, "r²SCAN-D4": -31.8, "ωB97M(2)": -28.1, "CCSD(T)": -29.0}, {"member": "BiH2Et (X = Et)", "note": "BiH has a degenerate ground state, whose spin–orbit lowering (about 30 kJ/mol to first order) is treated only roughly, and may be missed in part or wholly. Every method shares that error. Its own record has more doubts.", "ωB97M-V": -27.2, "PBE0-D3(BJ)": -20.2, "r²SCAN-D4": -27.6, "ωB97M(2)": -23.9, "CCSD(T)": -23.9}, {"member": "BiH2(nPr) (X = nPr, propyl)", "note": "BiH has a degenerate ground state, whose spin–orbit lowering (about 30 kJ/mol to first order) is treated only roughly, and may be missed in part or wholly. Every method shares that error.", "ωB97M-V": -25.8, "PBE0-D3(BJ)": -18.8, "r²SCAN-D4": -26.2, "ωB97M(2)": -21.9, "CCSD(T)": -21.7}, {"member": "BiH2(iPr) (X = iPr, isopropyl)", "note": "BiH has a degenerate ground state, whose spin–orbit lowering (about 30 kJ/mol to first order) is treated only roughly, and may be missed in part or wholly. Every method shares that error.", "ωB97M-V": -26.9, "PBE0-D3(BJ)": -19.3, "r²SCAN-D4": -26.2, "ωB97M(2)": -22.4, "CCSD(T)": -21.9}, {"member": "BiH2(iBu) (X = iBu, isobutyl)", "note": "BiH has a degenerate ground state, whose spin–orbit lowering (about 30 kJ/mol to first order) is treated only roughly, and may be missed in part or wholly. Every method shares that error.", "ωB97M-V": -27.3, "PBE0-D3(BJ)": -19.9, "r²SCAN-D4": -28.1, "ωB97M(2)": -23.4, "CCSD(T)": -22.9}, {"member": "BiH2(tBu) (X = tBu, tert-butyl)", "note": "BiH has a degenerate ground state, whose spin–orbit lowering (about 30 kJ/mol to first order) is treated only roughly, and may be missed in part or wholly. Every method shares that error.", "ωB97M-V": -25.6, "PBE0-D3(BJ)": -18.4, "r²SCAN-D4": -25.1, "ωB97M(2)": -20.2, "CCSD(T)": -19.3}, {"member": "BiH2(CF3) (X = CF3, trifluoromethyl)", "note": "BiH has a degenerate ground state, whose spin–orbit lowering (about 30 kJ/mol to first order) is treated only roughly, and may be missed in part or wholly. Every method shares that error.", "ωB97M-V": -33.7, "PBE0-D3(BJ)": -31.4, "r²SCAN-D4": -30.6, "ωB97M(2)": -35.3, "CCSD(T)": -39.4}, {"member": "BiH2(vinyl) (X = vinyl, vinyl)", "note": "BiH has a degenerate ground state, whose spin–orbit lowering (about 30 kJ/mol to first order) is treated only roughly, and may be missed in part or wholly. Every method shares that error.", "ωB97M-V": -24.6, "PBE0-D3(BJ)": -17.6, "r²SCAN-D4": -24.3, "ωB97M(2)": -21.0, "CCSD(T)": -22.9}, {"member": "BiH2Ph (X = Ph)", "note": "BiH has a degenerate ground state, whose spin–orbit lowering (about 30 kJ/mol to first order) is treated only roughly, and may be missed in part or wholly. Every method shares that error.", "ωB97M-V": -28.2, "PBE0-D3(BJ)": -21.0, "r²SCAN-D4": -28.0, "ωB97M(2)": -21.4, "CCSD(T)": -22.4}, {"member": "BiH2(SiH3) (X = SiH3, silyl)", "note": "BiH has a degenerate ground state, whose spin–orbit lowering (about 30 kJ/mol to first order) is treated only roughly, and may be missed in part or wholly. Every method shares that error.", "ωB97M-V": 36.7, "PBE0-D3(BJ)": 51.5, "r²SCAN-D4": 39.3, "ωB97M(2)": 38.5, "CCSD(T)": 35.7}, {"member": "BiH2(SiMe3) (X = SiMe3, trimethylsilyl)", "note": "BiH has a degenerate ground state, whose spin–orbit lowering (about 30 kJ/mol to first order) is treated only roughly, and may be missed in part or wholly. Every method shares that error.", "ωB97M-V": 37.8, "PBE0-D3(BJ)": 52.0, "r²SCAN-D4": 38.3, "ωB97M(2)": 41.2, "CCSD(T)": 38.7}, {"member": "BiH2Cl (X = Cl)", "note": "BiH has a degenerate ground state, whose spin–orbit lowering (about 30 kJ/mol to first order) is treated only roughly, and may be missed in part or wholly. Every method shares that error.", "ωB97M-V": 70.5, "PBE0-D3(BJ)": 76.7, "r²SCAN-D4": 73.6, "ωB97M(2)": 69.7, "CCSD(T)": 65.0}, {"member": "BiH2Br (X = Br)", "note": "BiH has a degenerate ground state, whose spin–orbit lowering (about 30 kJ/mol to first order) is treated only roughly, and may be missed in part or wholly. Every method shares that error. Its own record has more doubts.", "ωB97M-V": 89.5, "PBE0-D3(BJ)": 98.4, "r²SCAN-D4": 93.2, "ωB97M(2)": 92.3, "CCSD(T)": 86.4}, {"member": "BiH2I (X = I)", "note": "BiH has a degenerate ground state, whose spin–orbit lowering (about 30 kJ/mol to first order) is treated only roughly, and may be missed in part or wholly. Every method shares that error. Its own record has more doubts.", "ωB97M-V": 102.6, "PBE0-D3(BJ)": 113.8, "r²SCAN-D4": 106.3, "ωB97M(2)": 107.0, "CCSD(T)": 101.2}, {"member": "BiH2(NCO) (X = NCO, isocyanato)", "note": "BiH has a degenerate ground state, whose spin–orbit lowering (about 30 kJ/mol to first order) is treated only roughly, and may be missed in part or wholly. Every method shares that error.", "ωB97M-V": 18.9, "PBE0-D3(BJ)": 22.1, "r²SCAN-D4": 18.7, "ωB97M(2)": 23.6, "CCSD(T)": 19.6}, {"member": "BiH2(NH2) (X = NH2, amido)", "note": "BiH has a degenerate ground state, whose spin–orbit lowering (about 30 kJ/mol to first order) is treated only roughly, and may be missed in part or wholly. Every method shares that error.", "ωB97M-V": -30.1, "PBE0-D3(BJ)": -25.4, "r²SCAN-D4": -27.2, "ωB97M(2)": -26.8, "CCSD(T)": -29.4}, {"member": "BiH2(NHMe) (X = NHMe, methylamido)", "note": "BiH has a degenerate ground state, whose spin–orbit lowering (about 30 kJ/mol to first order) is treated only roughly, and may be missed in part or wholly. Every method shares that error.", "ωB97M-V": -23.6, "PBE0-D3(BJ)": -18.7, "r²SCAN-D4": -19.9, "ωB97M(2)": -18.7, "CCSD(T)": -20.7}, {"member": "BiH2(NHtBu) (X = NHtBu, tert-butylamido)", "note": "BiH has a degenerate ground state, whose spin–orbit lowering (about 30 kJ/mol to first order) is treated only roughly, and may be missed in part or wholly. Every method shares that error.", "ωB97M-V": -27.4, "PBE0-D3(BJ)": -22.2, "r²SCAN-D4": -25.6, "ωB97M(2)": -21.6, "CCSD(T)": -22.8}, {"member": "BiH2(NMe2) (X = NMe2, dimethylamido)", "note": "BiH has a degenerate ground state, whose spin–orbit lowering (about 30 kJ/mol to first order) is treated only roughly, and may be missed in part or wholly. Every method shares that error.", "ωB97M-V": -23.1, "PBE0-D3(BJ)": -18.3, "r²SCAN-D4": -19.4, "ωB97M(2)": -16.8, "CCSD(T)": -18.1}, {"member": "BiH2(NEtMe) (X = NEtMe, ethylmethylamido)", "note": "BiH has a degenerate ground state, whose spin–orbit lowering (about 30 kJ/mol to first order) is treated only roughly, and may be missed in part or wholly. Every method shares that error.", "ωB97M-V": -24.7, "PBE0-D3(BJ)": -19.5, "r²SCAN-D4": -21.4, "ωB97M(2)": -18.0, "CCSD(T)": -18.8}, {"member": "BiH2(NEt2) (X = NEt2, diethylamido)", "note": "BiH has a degenerate ground state, whose spin–orbit lowering (about 30 kJ/mol to first order) is treated only roughly, and may be missed in part or wholly. Every method shares that error.", "ωB97M-V": -30.2, "PBE0-D3(BJ)": -25.6, "r²SCAN-D4": -27.8, "ωB97M(2)": -23.4, "CCSD(T)": -24.0}, {"member": "BiH2(NiPr2) (X = NiPr2, diisopropylamido)", "note": "BiH has a degenerate ground state, whose spin–orbit lowering (about 30 kJ/mol to first order) is treated only roughly, and may be missed in part or wholly. Every method shares that error.", "ωB97M-V": -35.0, "PBE0-D3(BJ)": -30.3, "r²SCAN-D4": -34.9, "ωB97M(2)": -28.5, "CCSD(T)": -29.9}, {"member": "BiH2(hmds) (X = hmds, bis(trimethylsilyl)amido)", "note": "BiH has a degenerate ground state, whose spin–orbit lowering (about 30 kJ/mol to first order) is treated only roughly, and may be missed in part or wholly. Every method shares that error.", "ωB97M-V": -14.7, "PBE0-D3(BJ)": -10.1, "r²SCAN-D4": -17.2, "ωB97M(2)": -8.3, "CCSD(T)": -9.2}, {"member": "BiH2(OH) (X = OH, hydroxo)", "note": "BiH has a degenerate ground state, whose spin–orbit lowering (about 30 kJ/mol to first order) is treated only roughly, and may be missed in part or wholly. Every method shares that error.", "ωB97M-V": -8.9, "PBE0-D3(BJ)": -7.1, "r²SCAN-D4": -3.6, "ωB97M(2)": -5.8, "CCSD(T)": -12.5}, {"member": "BiH2(OMe) (X = OMe, methoxo)", "note": "BiH has a degenerate ground state, whose spin–orbit lowering (about 30 kJ/mol to first order) is treated only roughly, and may be missed in part or wholly. Every method shares that error.", "ωB97M-V": -0.2, "PBE0-D3(BJ)": 2.0, "r²SCAN-D4": 5.8, "ωB97M(2)": 4.6, "CCSD(T)": -0.7}, {"member": "BiH2(OEt) (X = OEt, ethoxo)", "note": "BiH has a degenerate ground state, whose spin–orbit lowering (about 30 kJ/mol to first order) is treated only roughly, and may be missed in part or wholly. Every method shares that error.", "ωB97M-V": 0.9, "PBE0-D3(BJ)": 3.4, "r²SCAN-D4": 7.0, "ωB97M(2)": 6.8, "CCSD(T)": 1.9}, {"member": "BiH2(OiPr) (X = OiPr, isopropoxo)", "note": "BiH has a degenerate ground state, whose spin–orbit lowering (about 30 kJ/mol to first order) is treated only roughly, and may be missed in part or wholly. Every method shares that error.", "ωB97M-V": -1.7, "PBE0-D3(BJ)": 0.7, "r²SCAN-D4": 3.1, "ωB97M(2)": 4.4, "CCSD(T)": 0.0}, {"member": "BiH2(OtBu) (X = OtBu, tert-butoxo)", "note": "BiH has a degenerate ground state, whose spin–orbit lowering (about 30 kJ/mol to first order) is treated only roughly, and may be missed in part or wholly. Every method shares that error.", "ωB97M-V": -6.9, "PBE0-D3(BJ)": -4.2, "r²SCAN-D4": -2.6, "ωB97M(2)": -1.0, "CCSD(T)": -4.9}, {"member": "BiH2(OSiMe3) (X = OSiMe3, trimethylsiloxo)", "note": "BiH has a degenerate ground state, whose spin–orbit lowering (about 30 kJ/mol to first order) is treated only roughly, and may be missed in part or wholly. Every method shares that error.", "ωB97M-V": 7.9, "PBE0-D3(BJ)": 9.8, "r²SCAN-D4": 10.2, "ωB97M(2)": 12.9, "CCSD(T)": 8.8}, {"member": "BiH2(SH) (X = SH, sulfanyl)", "note": "BiH has a degenerate ground state, whose spin–orbit lowering (about 30 kJ/mol to first order) is treated only roughly, and may be missed in part or wholly. Every method shares that error.", "ωB97M-V": 47.3, "PBE0-D3(BJ)": 57.8, "r²SCAN-D4": 51.6, "ωB97M(2)": 49.0, "CCSD(T)": 46.3}, {"member": "BiH2(SMe) (X = SMe, methanethiolato)", "note": "BiH has a degenerate ground state, whose spin–orbit lowering (about 30 kJ/mol to first order) is treated only roughly, and may be missed in part or wholly. Every method shares that error.", "ωB97M-V": 48.5, "PBE0-D3(BJ)": 59.3, "r²SCAN-D4": 53.5, "ωB97M(2)": 51.2, "CCSD(T)": 49.2}], "agreement": {"margin": 4.0, "all methods": {"on_each_member's_sign": {"agree": 27, "disagree": 0, "too_close_to_tell": 5}, "on_each_pair's_order": {"agree": 395, "disagree": 1, "too_close_to_tell": 100}}, "PBE0-D3(BJ) against ωB97M-V": {"on_each_member's_sign": {"agree": 29, "disagree": 0, "too_close_to_tell": 3}, "on_each_pair's_order": {"agree": 411, "disagree": 0, "too_close_to_tell": 85}, "mean_difference": 6.19, "mean_absolute_difference_as_percent_of_the_mean_size": 20.8, "mean_absolute_difference_in_changes_between_members_as_percent_of_their_mean_size": 9.4}, "r²SCAN-D4 against ωB97M-V": {"on_each_member's_sign": {"agree": 27, "disagree": 0, "too_close_to_tell": 5}, "on_each_pair's_order": {"agree": 403, "disagree": 0, "too_close_to_tell": 93}, "mean_difference": 2.04, "mean_absolute_difference_as_percent_of_the_mean_size": 8.8, "mean_absolute_difference_in_changes_between_members_as_percent_of_their_mean_size": 7.2}, "ωB97M(2) against ωB97M-V": {"on_each_member's_sign": {"agree": 28, "disagree": 0, "too_close_to_tell": 4}, "on_each_pair's_order": {"agree": 410, "disagree": 0, "too_close_to_tell": 86}, "mean_difference": 4.08, "mean_absolute_difference_as_percent_of_the_mean_size": 14.2, "mean_absolute_difference_in_changes_between_members_as_percent_of_their_mean_size": 6.2}, "CCSD(T) against ωB97M-V": {"on_each_member's_sign": {"agree": 29, "disagree": 0, "too_close_to_tell": 3}, "on_each_pair's_order": {"agree": 410, "disagree": 0, "too_close_to_tell": 86}, "mean_difference": 1.6, "mean_absolute_difference_as_percent_of_the_mean_size": 10.5, "mean_absolute_difference_in_changes_between_members_as_percent_of_their_mean_size": 9.9}}}, {"quantity": "the saddle point's enthalpy over the separate reactants at 298 K, in kJ/mol", "methods_and_checks": ["Single points, in Gaussian bases, on PBE0-D3(BJ) structures, with shared vibrational and spin–orbit terms. CCSD(T) is in a triple-zeta basis, with MP2's correction to quadruple zeta. A member may never have been made. The check that follows covers only the members that are marked as within it. A check on 9 measured activation energies (of β-hydride elimination from alkyls of B, Al and Ga, and of the decay of SiH4, Si2H6 and GeH4) missed its marks, as only 5 gave a saddle in PBE0. With ωB97M-V added for such saddles, 9 of the same cases give one, and ωB97M-V is off by a mean of 10 kJ/mol (6.3%), and most on Si2H6, whose saddle lies under its products. Its changes between like molecules are 83% off, and too few are clear for a verdict."], "members": [{"member": "BiH3 (X = H)", "note": "The saddle is a singlet, and leads to products of that spin or to their complex. Reaching the triplet product needs a change of spin, and a saddle in that spin may lie lower. BiH has a degenerate ground state, whose spin–orbit lowering (about 30 kJ/mol to first order) is treated only roughly, and may be missed in part or wholly. Every method shares that error.", "ωB97M-V": 105.8, "PBE0-D3(BJ)": 104.3, "r²SCAN-D4": 104.0, "ωB97M(2)": 105.9, "CCSD(T)": 107.3}, {"member": "BiH2Me (X = Me)", "note": "The saddle is a singlet, and leads to products of that spin or to their complex. Reaching the triplet product needs a change of spin, and a saddle in that spin may lie lower. BiH has a degenerate ground state, whose spin–orbit lowering (about 30 kJ/mol to first order) is treated only roughly, and may be missed in part or wholly. Every method shares that error.", "ωB97M-V": 151.7, "PBE0-D3(BJ)": 146.2, "r²SCAN-D4": 144.7, "ωB97M(2)": 151.8, "CCSD(T)": 149.7}, {"member": "BiH2Et (X = Et)", "note": "The saddle is a singlet, and leads to products of that spin or to their complex. Reaching the triplet product needs a change of spin, and a saddle in that spin may lie lower. BiH has a degenerate ground state, whose spin–orbit lowering (about 30 kJ/mol to first order) is treated only roughly, and may be missed in part or wholly. Every method shares that error. Its own record has more doubts.", "ωB97M-V": 148.4, "PBE0-D3(BJ)": 142.3, "r²SCAN-D4": 140.2, "ωB97M(2)": 147.7, "CCSD(T)": 145.5}, {"member": "BiH2(nPr) (X = nPr, propyl)", "note": "The saddle is a singlet, and leads to products of that spin or to their complex. Reaching the triplet product needs a change of spin, and a saddle in that spin may lie lower. BiH has a degenerate ground state, whose spin–orbit lowering (about 30 kJ/mol to first order) is treated only roughly, and may be missed in part or wholly. Every method shares that error.", "ωB97M-V": 147.8, "PBE0-D3(BJ)": 141.5, "r²SCAN-D4": 140.0, "ωB97M(2)": 148.1, "CCSD(T)": 146.0}, {"member": "BiH2(iPr) (X = iPr, isopropyl)", "note": "The saddle is a singlet, and leads to products of that spin or to their complex. Reaching the triplet product needs a change of spin, and a saddle in that spin may lie lower. BiH has a degenerate ground state, whose spin–orbit lowering (about 30 kJ/mol to first order) is treated only roughly, and may be missed in part or wholly. Every method shares that error.", "ωB97M-V": 144.6, "PBE0-D3(BJ)": 139.1, "r²SCAN-D4": 136.9, "ωB97M(2)": 143.9, "CCSD(T)": 142.2}, {"member": "BiH2(iBu) (X = iBu, isobutyl)", "note": "The saddle is a singlet, and leads to products of that spin or to their complex. Reaching the triplet product needs a change of spin, and a saddle in that spin may lie lower. BiH has a degenerate ground state, whose spin–orbit lowering (about 30 kJ/mol to first order) is treated only roughly, and may be missed in part or wholly. Every method shares that error.", "ωB97M-V": 146.5, "PBE0-D3(BJ)": 140.2, "r²SCAN-D4": 137.3, "ωB97M(2)": 144.2, "CCSD(T)": 142.1}, {"member": "BiH2(tBu) (X = tBu, tert-butyl)", "note": "The saddle is a singlet, and leads to products of that spin or to their complex. Reaching the triplet product needs a change of spin, and a saddle in that spin may lie lower. BiH has a degenerate ground state, whose spin–orbit lowering (about 30 kJ/mol to first order) is treated only roughly, and may be missed in part or wholly. Every method shares that error.", "ωB97M-V": 148.1, "PBE0-D3(BJ)": 141.3, "r²SCAN-D4": 138.2, "ωB97M(2)": 145.8, "CCSD(T)": 143.3}, {"member": "BiH2(CF3) (X = CF3, trifluoromethyl)", "note": "The saddle is a singlet, and leads to products of that spin or to their complex. Reaching the triplet product needs a change of spin, and a saddle in that spin may lie lower. BiH has a degenerate ground state, whose spin–orbit lowering (about 30 kJ/mol to first order) is treated only roughly, and may be missed in part or wholly. Every method shares that error.", "ωB97M-V": 164.7, "PBE0-D3(BJ)": 159.5, "r²SCAN-D4": 156.8, "ωB97M(2)": 164.8, "CCSD(T)": 163.4}, {"member": "BiH2(vinyl) (X = vinyl, vinyl)", "note": "The saddle is a singlet, and leads to products of that spin or to their complex. Reaching the triplet product needs a change of spin, and a saddle in that spin may lie lower. BiH has a degenerate ground state, whose spin–orbit lowering (about 30 kJ/mol to first order) is treated only roughly, and may be missed in part or wholly. Every method shares that error.", "ωB97M-V": 123.6, "PBE0-D3(BJ)": 107.4, "r²SCAN-D4": 101.6, "ωB97M(2)": 121.0, "CCSD(T)": 115.5}, {"member": "BiH2Ph (X = Ph)", "note": "The saddle is a singlet, and leads to products of that spin or to their complex. Reaching the triplet product needs a change of spin, and a saddle in that spin may lie lower. BiH has a degenerate ground state, whose spin–orbit lowering (about 30 kJ/mol to first order) is treated only roughly, and may be missed in part or wholly. Every method shares that error.", "ωB97M-V": 125.1, "PBE0-D3(BJ)": 110.9, "r²SCAN-D4": 105.2, "ωB97M(2)": 121.8, "CCSD(T)": 118.0}, {"member": "BiH2Cl (X = Cl)", "note": "PBE0-D3(BJ) gave no saddle here that could be followed down to both sides, so for this barrier the structures and vibrations of the saddle and the reactants are ωB97M-V's. The saddle is a singlet, and leads to products of that spin or to their complex. Reaching the triplet product needs a change of spin, and a saddle in that spin may lie lower. BiH has a degenerate ground state, whose spin–orbit lowering (about 30 kJ/mol to first order) is treated only roughly, and may be missed in part or wholly. Every method shares that error.", "ωB97M-V": 143.3, "PBE0-D3(BJ)": 136.2, "r²SCAN-D4": 135.4, "ωB97M(2)": 144.3, "CCSD(T)": 141.4}, {"member": "BiH2Br (X = Br)", "note": "PBE0-D3(BJ) gave no saddle here that could be followed down to both sides, so for this barrier the structures and vibrations of the saddle and the reactants are ωB97M-V's. The saddle is a singlet, and leads to products of that spin or to their complex. Reaching the triplet product needs a change of spin, and a saddle in that spin may lie lower. BiH has a degenerate ground state, whose spin–orbit lowering (about 30 kJ/mol to first order) is treated only roughly, and may be missed in part or wholly. Every method shares that error. In ωB97M-V, the saddle is a mixture of spins (⟨S²⟩ is 0.22, against 0.00 for a pure singlet), and its energy isn't corrected for that.", "ωB97M-V": 133.0, "PBE0-D3(BJ)": 129.2, "r²SCAN-D4": 126.6, "ωB97M(2)": 138.1, "CCSD(T)": 134.3}, {"member": "BiH2I (X = I)", "note": "PBE0-D3(BJ) gave no saddle here that could be followed down to both sides, so for this barrier the structures and vibrations of the saddle and the reactants are ωB97M-V's. The saddle is a singlet, and leads to products of that spin or to their complex. Reaching the triplet product needs a change of spin, and a saddle in that spin may lie lower. BiH has a degenerate ground state, whose spin–orbit lowering (about 30 kJ/mol to first order) is treated only roughly, and may be missed in part or wholly. Every method shares that error. In ωB97M-V, the saddle is a mixture of spins (⟨S²⟩ is 0.63, against 0.00 for a pure singlet), and its energy isn't corrected for that.", "ωB97M-V": 130.1, "PBE0-D3(BJ)": 126.1, "r²SCAN-D4": 119.4, "ωB97M(2)": 139.2, "CCSD(T)": 137.6}, {"member": "BiH2(NCO) (X = NCO, isocyanato)", "note": "The saddle is a singlet, and leads to products of that spin or to their complex. Reaching the triplet product needs a change of spin, and a saddle in that spin may lie lower. BiH has a degenerate ground state, whose spin–orbit lowering (about 30 kJ/mol to first order) is treated only roughly, and may be missed in part or wholly. Every method shares that error.", "ωB97M-V": 156.5, "PBE0-D3(BJ)": 145.2, "r²SCAN-D4": 141.8, "ωB97M(2)": 156.5, "CCSD(T)": 153.4}, {"member": "BiH2(NH2) (X = NH2, amido)", "note": "The saddle is a singlet, and leads to products of that spin or to their complex. Reaching the triplet product needs a change of spin, and a saddle in that spin may lie lower. BiH has a degenerate ground state, whose spin–orbit lowering (about 30 kJ/mol to first order) is treated only roughly, and may be missed in part or wholly. Every method shares that error.", "ωB97M-V": 157.1, "PBE0-D3(BJ)": 146.9, "r²SCAN-D4": 144.3, "ωB97M(2)": 155.2, "CCSD(T)": 150.5}, {"member": "BiH2(NHMe) (X = NHMe, methylamido)", "note": "The saddle is a singlet, and leads to products of that spin or to their complex. Reaching the triplet product needs a change of spin, and a saddle in that spin may lie lower. BiH has a degenerate ground state, whose spin–orbit lowering (about 30 kJ/mol to first order) is treated only roughly, and may be missed in part or wholly. Every method shares that error.", "ωB97M-V": 150.8, "PBE0-D3(BJ)": 139.3, "r²SCAN-D4": 135.7, "ωB97M(2)": 147.2, "CCSD(T)": 142.4}, {"member": "BiH2(NHtBu) (X = NHtBu, tert-butylamido)", "note": "The saddle is a singlet, and leads to products of that spin or to their complex. Reaching the triplet product needs a change of spin, and a saddle in that spin may lie lower. BiH has a degenerate ground state, whose spin–orbit lowering (about 30 kJ/mol to first order) is treated only roughly, and may be missed in part or wholly. Every method shares that error.", "ωB97M-V": 146.6, "PBE0-D3(BJ)": 134.3, "r²SCAN-D4": 129.8, "ωB97M(2)": 141.3, "CCSD(T)": 136.9}, {"member": "BiH2(NMe2) (X = NMe2, dimethylamido)", "note": "The saddle is a singlet, and leads to products of that spin or to their complex. Reaching the triplet product needs a change of spin, and a saddle in that spin may lie lower. BiH has a degenerate ground state, whose spin–orbit lowering (about 30 kJ/mol to first order) is treated only roughly, and may be missed in part or wholly. Every method shares that error.", "ωB97M-V": 139.4, "PBE0-D3(BJ)": 127.7, "r²SCAN-D4": 123.7, "ωB97M(2)": 134.7, "CCSD(T)": 130.2}, {"member": "BiH2(NEtMe) (X = NEtMe, ethylmethylamido)", "note": "The saddle is a singlet, and leads to products of that spin or to their complex. Reaching the triplet product needs a change of spin, and a saddle in that spin may lie lower. BiH has a degenerate ground state, whose spin–orbit lowering (about 30 kJ/mol to first order) is treated only roughly, and may be missed in part or wholly. Every method shares that error.", "ωB97M-V": 138.0, "PBE0-D3(BJ)": 126.3, "r²SCAN-D4": 122.0, "ωB97M(2)": 133.3, "CCSD(T)": 129.0}, {"member": "BiH2(NEt2) (X = NEt2, diethylamido)", "note": "The saddle is a singlet, and leads to products of that spin or to their complex. Reaching the triplet product needs a change of spin, and a saddle in that spin may lie lower. BiH has a degenerate ground state, whose spin–orbit lowering (about 30 kJ/mol to first order) is treated only roughly, and may be missed in part or wholly. Every method shares that error.", "ωB97M-V": 134.9, "PBE0-D3(BJ)": 122.8, "r²SCAN-D4": 118.4, "ωB97M(2)": 129.5, "CCSD(T)": 125.0}, {"member": "BiH2(NiPr2) (X = NiPr2, diisopropylamido)", "note": "The saddle is a singlet, and leads to products of that spin or to their complex. Reaching the triplet product needs a change of spin, and a saddle in that spin may lie lower. BiH has a degenerate ground state, whose spin–orbit lowering (about 30 kJ/mol to first order) is treated only roughly, and may be missed in part or wholly. Every method shares that error.", "ωB97M-V": 134.2, "PBE0-D3(BJ)": 121.9, "r²SCAN-D4": 116.4, "ωB97M(2)": 127.6, "CCSD(T)": 122.7}, {"member": "BiH2(hmds) (X = hmds, bis(trimethylsilyl)amido)", "note": "The saddle is a singlet, and leads to products of that spin or to their complex. Reaching the triplet product needs a change of spin, and a saddle in that spin may lie lower. BiH has a degenerate ground state, whose spin–orbit lowering (about 30 kJ/mol to first order) is treated only roughly, and may be missed in part or wholly. Every method shares that error.", "ωB97M-V": 145.0, "PBE0-D3(BJ)": 133.7, "r²SCAN-D4": 128.9, "ωB97M(2)": 139.2, "CCSD(T)": 134.5}, {"member": "BiH2(OH) (X = OH, hydroxo)", "note": "The saddle is a singlet, and leads to products of that spin or to their complex. Reaching the triplet product needs a change of spin, and a saddle in that spin may lie lower. BiH has a degenerate ground state, whose spin–orbit lowering (about 30 kJ/mol to first order) is treated only roughly, and may be missed in part or wholly. Every method shares that error.", "ωB97M-V": 158.3, "PBE0-D3(BJ)": 149.8, "r²SCAN-D4": 145.7, "ωB97M(2)": 156.3, "CCSD(T)": 151.9}, {"member": "BiH2(OMe) (X = OMe, methoxo)", "note": "The saddle is a singlet, and leads to products of that spin or to their complex. Reaching the triplet product needs a change of spin, and a saddle in that spin may lie lower. BiH has a degenerate ground state, whose spin–orbit lowering (about 30 kJ/mol to first order) is treated only roughly, and may be missed in part or wholly. Every method shares that error.", "ωB97M-V": 153.9, "PBE0-D3(BJ)": 145.1, "r²SCAN-D4": 140.6, "ωB97M(2)": 150.5, "CCSD(T)": 146.4}, {"member": "BiH2(OEt) (X = OEt, ethoxo)", "note": "The saddle is a singlet, and leads to products of that spin or to their complex. Reaching the triplet product needs a change of spin, and a saddle in that spin may lie lower. BiH has a degenerate ground state, whose spin–orbit lowering (about 30 kJ/mol to first order) is treated only roughly, and may be missed in part or wholly. Every method shares that error.", "ωB97M-V": 152.1, "PBE0-D3(BJ)": 142.7, "r²SCAN-D4": 138.5, "ωB97M(2)": 149.0, "CCSD(T)": 144.9}, {"member": "BiH2(OiPr) (X = OiPr, isopropoxo)", "note": "The saddle is a singlet, and leads to products of that spin or to their complex. Reaching the triplet product needs a change of spin, and a saddle in that spin may lie lower. BiH has a degenerate ground state, whose spin–orbit lowering (about 30 kJ/mol to first order) is treated only roughly, and may be missed in part or wholly. Every method shares that error.", "ωB97M-V": 149.6, "PBE0-D3(BJ)": 140.6, "r²SCAN-D4": 135.4, "ωB97M(2)": 145.5, "CCSD(T)": 142.0}, {"member": "BiH2(OtBu) (X = OtBu, tert-butoxo)", "note": "The saddle is a singlet, and leads to products of that spin or to their complex. Reaching the triplet product needs a change of spin, and a saddle in that spin may lie lower. BiH has a degenerate ground state, whose spin–orbit lowering (about 30 kJ/mol to first order) is treated only roughly, and may be missed in part or wholly. Every method shares that error.", "ωB97M-V": 150.0, "PBE0-D3(BJ)": 140.9, "r²SCAN-D4": 136.0, "ωB97M(2)": 145.6, "CCSD(T)": 142.4}, {"member": "BiH2(OSiMe3) (X = OSiMe3, trimethylsiloxo)", "note": "The saddle is a singlet, and leads to products of that spin or to their complex. Reaching the triplet product needs a change of spin, and a saddle in that spin may lie lower. BiH has a degenerate ground state, whose spin–orbit lowering (about 30 kJ/mol to first order) is treated only roughly, and may be missed in part or wholly. Every method shares that error.", "ωB97M-V": 159.7, "PBE0-D3(BJ)": 151.4, "r²SCAN-D4": 148.2, "ωB97M(2)": 157.0, "CCSD(T)": 154.2}, {"member": "BiH2(SH) (X = SH, sulfanyl)", "note": "The saddle is a singlet, and leads to products of that spin or to their complex. Reaching the triplet product needs a change of spin, and a saddle in that spin may lie lower. BiH has a degenerate ground state, whose spin–orbit lowering (about 30 kJ/mol to first order) is treated only roughly, and may be missed in part or wholly. Every method shares that error.", "ωB97M-V": 125.0, "PBE0-D3(BJ)": 115.2, "r²SCAN-D4": 112.7, "ωB97M(2)": 124.1, "CCSD(T)": 121.2}, {"member": "BiH2(SMe) (X = SMe, methanethiolato)", "note": "The saddle is a singlet, and leads to products of that spin or to their complex. Reaching the triplet product needs a change of spin, and a saddle in that spin may lie lower. BiH has a degenerate ground state, whose spin–orbit lowering (about 30 kJ/mol to first order) is treated only roughly, and may be missed in part or wholly. Every method shares that error.", "ωB97M-V": 122.1, "PBE0-D3(BJ)": 109.9, "r²SCAN-D4": 106.6, "ωB97M(2)": 119.2, "CCSD(T)": 114.7}], "agreement": {"margin": 4.0, "all methods": {"on_each_member's_sign": {"agree": 30, "disagree": 0}, "on_each_pair's_order": {"agree": 313, "disagree": 6, "too_close_to_tell": 116}}, "PBE0-D3(BJ) against ωB97M-V": {"on_each_member's_sign": {"agree": 30, "disagree": 0}, "on_each_pair's_order": {"agree": 331, "disagree": 1, "too_close_to_tell": 103}, "mean_difference": -8.93, "mean_absolute_difference_as_percent_of_the_mean_size": 6.3, "mean_absolute_difference_in_changes_between_members_as_percent_of_their_mean_size": 26.0}, "r²SCAN-D4 against ωB97M-V": {"on_each_member's_sign": {"agree": 30, "disagree": 0}, "on_each_pair's_order": {"agree": 320, "disagree": 1, "too_close_to_tell": 114}, "mean_difference": -12.5, "mean_absolute_difference_as_percent_of_the_mean_size": 8.7, "mean_absolute_difference_in_changes_between_members_as_percent_of_their_mean_size": 34.1}, "ωB97M(2) against ωB97M-V": {"on_each_member's_sign": {"agree": 30, "disagree": 0}, "on_each_pair's_order": {"agree": 331, "disagree": 5, "too_close_to_tell": 99}, "mean_difference": -1.92, "mean_absolute_difference_as_percent_of_the_mean_size": 2.1, "mean_absolute_difference_in_changes_between_members_as_percent_of_their_mean_size": 22.6}, "CCSD(T) against ωB97M-V": {"on_each_member's_sign": {"agree": 30, "disagree": 0}, "on_each_pair's_order": {"agree": 325, "disagree": 6, "too_close_to_tell": 104}, "mean_difference": -5.24, "mean_absolute_difference_as_percent_of_the_mean_size": 4.2, "mean_absolute_difference_in_changes_between_members_as_percent_of_their_mean_size": 30.9}}}]}